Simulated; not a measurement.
{"formula": "Mn3Al4Cr2O12", "space_group": "C2/m", "property": "effective masses", "method": {"name": "r²SCAN+U without spin–orbit coupling or phonons, as the bare bands' conductivity masses, averaged over each edge's carriers at 300 K", "program": "The DFT code and BoltzTraP2 26.3.1"}, "notes": ["A carrier's mass is the harmonic mean over directions.", "The distance to the next band is the least at one k-point, among the states within 0.1 eV of the edge.", "The moments are held in their order, which a real crystal may have lost at 300 K. Another order, even of nearly the same energy, can halve or double a heavy mass.", "Values are capped at 50 mₑ. A heavier mass is only rough, and the interpolation's noise can make it far too light.", "The calculated cell is nearly 6 copies of a smaller one. That folds the bands, so the next band can be the same one, brought from another wavevector.", "These masses can depend strongly on the U, and with the same U two codes differed by a quarter in one of our tests. Real carriers in such a crystal may hop as small polarons, which are left out.", "The remaining notes are on the crystal's structure and ground state.", "In our tests on oxides, the gap in r²SCAN with a U missed measured ones by 0.5 eV on average, and was about as often too wide as too narrow.", "r²SCAN+U can choose the wrong magnetic order, or give one to a crystal that really has none."], "caution": "Some of these results are doubtful; see the notes after them.", "structure": {"cell": {"a": 19.451, "b": 5.79, "c": 8.305, "beta": 114.32}, "sites": [["Mn", "4i", 0.0836, 0, 0.7129], ["Mn", "4i", 0.2474, 0, 0.6215], ["Mn", "4i", 0.4173, 0, 0.0465], ["Al", "4e", 0.25, 0.25, 0], ["Al", "4i", 0.1666, 0, 0.1642], ["Al", "8j", 0.0849, 0.2495, 0.3316], ["Cr", "2a", 0, 0, 0], ["Cr", "2d", 0, 0.5, 0.5], ["Cr", "4i", 0.3321, 0, 0.3337], ["O", "4i", 0.0135, 0, 0.2525], ["O", "4i", 0.1567, 0, 0.3859], ["O", "4i", 0.1776, 0, 0.9428], ["O", "4i", 0.3208, 0, 0.0826], ["O", "4i", 0.3444, 0, 0.5859], ["O", "4i", 0.4866, 0, 0.728], ["O", "8j", 0.0841, 0.272, 0.5607], ["O", "8j", 0.0864, 0.2208, 0.1029], ["O", "8j", 0.2464, 0.2219, 0.2263]], "relaxed_in": "r²SCAN+U (U = 1.7 eV on Mn and 1 eV on Cr)", "starting_structure": "a guess, made by putting other elements into another crystal's structure, and relaxing or resizing it with learned potentials"}, "values": {"electron_mass_mₑ": 3.2, "electron_masses_by_direction_mₑ": {"along c": 1.6, "along b": 3.5, "normal to the bc plane": 40}, "electron_density_of_states_mass_mₑ": 2.7, "effective_density_of_conduction_states_at_300_K_per_cm3": 1.1e+20, "distance_to_the_next_conduction_band_of_its_spin_eV": 0.01, "hole_mass_mₑ": 22, "hole_masses_by_direction_mₑ": {"along b": 11, "at 9° from c": 29, "at 9° from the normal to the bc plane": "over 50"}, "hole_density_of_states_mass_mₑ": 15, "effective_density_of_valence_states_at_300_K_per_cm3": 1.5e+21, "distance_to_the_next_valence_band_of_its_spin_eV": 0.0}, "ground_state": {"method": "r²SCAN+U", "program": "dft", "energy_above_hull_meV_per_atom": 0, "magnetic_order": "antiferromagnetic"}, "notes_on_the_results": {"notes": ["Holes: 11.2 mₑ along b, 28.7 at 9° from c and 67 at 9° from the normal to the bc plane, with a harmonic mean of 21.5. Their density-of-states mass, with all bands and valleys, is 15.1 mₑ. At the edge's own wavevector, the next band of its spin lies 0.01 eV lower. Among the states within 0.1 eV of the edge, that vertical distance falls to zero.", "The remaining notes are on the crystal's structure and ground state.", "In rougher runs, whose k-points may differ, another magnetic order lies only 2.2 meV per Mn or Cr atom above the one that is given, and has a gap in r²SCAN+U that is about 0.5 eV narrower."], "on_the_method": {"known_error": "We have no test on magnets or on bands as narrow as its electrons' and holes', whose masses depend strongly on the functional and the U, and whose real carriers often hop as small polarons."}}, "run_times": {"this_property": ["r²SCAN+U single point with band energies, 10 runs (84 atoms, 64 k-points, spin-polarised): from 87 s (bands at 25 k-points) to 4.7 min (bands at 104 k-points) on 16 vCPUs (AMD EPYC), summing to 37 min.", "BoltzTraP2, band interpolation and Boltzmann transport (84 atoms, 46 bands, 256 irreducible k-points): 11 s on 4 vCPUs (AMD EPYC).", "Together these used 9.8 vCPU-hours."]}}